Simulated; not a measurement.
{"formula": "CsSr2NpO5", "space_group": "Immm", "property": "refractive index and optical absorption", "method": {"name": "r²SCAN by independent particles, moved to HSE06's gap, without excitons, local fields, phonons or spin–orbit coupling", "program": "dft", "known_error": "We have no test on magnets, and in our tests on 54 other crystals with direct gaps over 1.2 eV, it missed the refractive index measured below the gap by 3% on average."}, "notes": ["Spin–orbit coupling, which is left out, splits a partly filled f shell, and may change the gap and this spectrum markedly.", "The onsets share the error of HSE06's gap. We have no test on such magnets, and in our tests on four magnetic dioxides of actinides HSE06 missed the measured gap by 0.3 eV on average.", "The remaining notes are on the crystal's structure and ground state.", "A partly filled 5f shell has several states in r²SCAN, and a calculation can end in one that is up to 0.1 eV per atom above the lowest, with another gap and another ranking of the magnetic orders.", "The ground state's moments on neptunium are the spins alone, without the orbital moments that spin–orbit coupling brings. The real moments on neptunium, and their order, may be quite different, or they may vanish.", "r²SCAN puts the filled 5f levels of neptunium too high and the empty ones too low, so the real gap may be much wider than r²SCAN's, as it was by 1.5 to 2 eV in our tests of three dioxides.", "With spin–orbit coupling a gap in r²SCAN is usually too narrow, so it needn't be nearer the real one than the gap without.", "r²SCAN can choose the wrong magnetic order, or give one to a crystal that really has none."], "caution": "Some of these results are doubtful; see the notes after them.", "values": {"refractive_index_at_long_wavelengths": 1.86, "electronic_permittivity": 3.47, "refractive_index_at_589_nm": 1.89, "refractive_index_at_589_nm_by_polarisation": {"along a": 1.86, "along b": 1.88, "along c": 1.95}, "birefringence_at_long_wavelengths": 0.085, "birefringence_at_589_nm": 0.09, "abbe_number": 39, "onset_of_direct_absorption_at_1_per_μm_eV": 4.57, "onset_above_band_gap_eV": 1.28, "onset_of_direct_absorption_at_10_per_μm_eV": 5.15, "direct_absorption_at_589_nm_per_μm": 0, "efficiency_of_an_ideal_solar_cell_0.5_μm_thick_by_direct_absorption_percent": 0.5}, "structure": {"cell": {"a": 4.414, "b": 6.457, "c": 11.574}, "sites": [["Cs", "2a", 0, 0, 0], ["Sr", "4j", 0.5, 0, 0.2771], ["Np", "2c", 0.5, 0.5, 0], ["O", "2d", 0.5, 0, 0.5], ["O", "8l", 0, 0.2147, 0.3615]], "relaxed_in": "r²SCAN", "starting_structure": "a calculated one from the Alexandria database"}, "ground_state": {"method": "r²SCAN", "program": "dft", "energy_above_hull_meV_per_atom": 11, "magnetic_order": "antiferromagnetic"}, "notes_on_the_results": {"notes": ["Every transition is moved up by 2.08 eV, which makes the least direct gap 3.32 eV, as in HSE06. The band gap in HSE06 is 3.29 eV, and without phonons nothing is absorbed between the two.", "The transition across r²SCAN's least direct gap is forbidden or nearly so: its Kane energy 2|p|²/m is under 0.01 eV. No transition at that point up to 3.0 eV higher has a mean Kane energy of 1 eV.", "Direct absorption that is under 1 per μm, but can still matter in a thick piece, begins at the least direct gap of 3.32 eV.", "Some polarisation reaches 1 per μm at 3.34 eV, and each has done so by 4.63 eV. But they don't all reach it at once until 5.39 eV. By axis, it is first reached at 4.63 eV along a, 4.58 eV along b and 3.35 eV along c.", "Up to 10 eV, the mean ε₂, smoothed by 0.1 eV, has peaks of 4.1 at 7.7 eV, 4.1 at 8.3 eV and 3.6 at 9.0 eV.", "The shift exceeds the gap that it corrects, so the strength of the absorption near the edge is uncertain. Where that absorption is strong, the index is uncertain too, even at long wavelengths. In a magnet one shift for all transitions is crude, and those within an ion's own shell, which colour many such crystals, are missing. With Np, spin–orbit coupling could lower the edge by anything from almost nothing to about 1.2 eV, and no value from this spectrum is corrected for that. If p, d or f levels of Np form a band edge, spin–orbit coupling mixes them, which can brighten a weak or forbidden transition, though not one that parity forbids, and can shrink the spread between polarisations. r²SCAN misplaces the f levels of Np, so the transitions from or to them are unreliable.", "The order of its spins splits polarisations that the given structure makes alike, so the spread of the onsets is unsure, and the birefringence may owe something to that order."]}, "run_times": {"this_property": ["HSE06 single point with band energies, 2 runs (18 atoms, 30 k-points, bands at 4 k-points, spin-polarised): 7.8 to 12 min each on 16 vCPUs (Intel Xeon).", "PBEsol+U single point, 2 runs (18 atoms, 12 k-points, spin-polarised): 20 to 23 s each on 4 vCPUs (Intel Xeon).", "PBEsol+U search for the lowest filling of the orbitals (18 atoms, 12 k-points, spin-polarised, light settings): 3.3 min on 4 vCPUs (Intel Xeon).", "r²SCAN single point with independent-particle optics, 2 runs (18 atoms, 144 k-points, spin-polarised): 72 s (1 k-point for the optics, 69 empty bands) and 15 min (110 empty bands, k·p interpolation between the k-points) on 16 vCPUs (Intel Xeon).", "Together these used 9.7 vCPU-hours."]}}